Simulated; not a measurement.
{"formula": "Na3Ba2PaSe6", "space_group": "C2/m", "property": "Bader charges", "method": {"name": "r²SCAN+rVV10, with Bader's analysis of the density", "program": "our DFT code", "known_error": "In our tests on over 100 crystals, our DFT code's and VASP's mean charges of an element differed by 0.01 e in the median, and by about 0.3 e at most, in perchlorates, where our DFT code's match a calculation with all the electrons."}, "notes": ["A Bader charge is not an oxidation state: in a salt it's usually smaller, and in an alloy it also counts how the atoms share the space.", "Our own script averages the atoms' charges, and gives any maximum of the density on a bond between two like atoms of a non-metal or metalloid to those atoms.", "The values leave out spin–orbit coupling.", "The remaining notes are on the crystal's structure and ground state.", "Few compounds of Pa have been made, so a missing competing phase is likelier than usual.", "The gap in r²SCAN+rVV10 is typically 20 to 30% too narrow, by our tests.", "With spin–orbit coupling a gap in r²SCAN+rVV10 is usually too narrow, so it needn't be nearer the real one than the gap without."], "values": {"mean_charges_e": {"Na": 0.86, "Ba": 1.42, "Pa": 2.2, "Se": -1.27}, "mean_basin_volumes_Å3": {"Na": 10.4, "Ba": 27.5, "Pa": 20.2, "Se": 41.4}}, "structure": {"cell": {"a": 7.785, "b": 13.523, "c": 7.235, "beta": 111.37}, "sites": [["Na", "2a", 0, 0, 0], ["Na", "4g", 0, 0.3378, 0], ["Ba", "4h", 0, 0.1678, 0.5], ["Pa", "2d", 0, 0.5, 0.5], ["Se", "4i", 0.2857, 0, 0.7339], ["Se", "8j", 0.2286, 0.3537, 0.7473]], "relaxed_in": "r²SCAN+rVV10", "starting_structure": "a calculated one from the Alexandria database"}, "ground_state": {"method": "r²SCAN+rVV10", "program": "our DFT code", "energy_above_hull_meV_per_atom": 23, "magnetic_order": "none"}, "run_times": {"this_property": ["Our DFT code, r²SCAN+rVV10 single point with Bader charges (12 atoms, 5×5×5 k-mesh): 20 s on 16 vCPUs (Intel Xeon)."]}}